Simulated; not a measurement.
{"material": "amorphous SiO₂/largely crystalline HfO₂ with an oxide layer of 75% Zr and 25% Na", "family": "dipole layers between amorphous silica and largely crystalline hafnia", "design": {"dopant": "Zr", "codopant": "Na", "share": 25}, "added_cations_1e14_per_cm2": {"Na": 1.81, "Zr": 5.44}, "method": "Learned potentials made this structure. NEP89 quenched the two films, and PET-MAD relaxed them, and then, with every mass set to 25 u, melted the middle of the stack at 5000 K, held it at 3200 K for 4.5 ps, cooled it to 1400 K in 9 ps and then to 100 K, and relaxed it. r²SCAN at 500 eV (PAW, Γ point, dipole correction) then relaxed it for up to 12 steps, towards 0.12 eV/Å. Atoms tagged 0 stayed where the potentials put them, and those tagged 2 moved as one body. The undoped stacks' and crystalline oxides' values were calculated beforehand in the DFT code, with the same PAW files. A threshold shift is the vacuum step of a blank, which is the same stack with a layer of HfO₂, less this stack's.", "check_against_measurements": "This method missed its check: for six elements, differences between mean shifts were 0.32 V off, where 0.25 was allowed and predicting no change gives 0.44. That supports a large change's direction, and not its size. The other quantities are unchecked. No measured shift was compared for Na. No measured shift was compared for Zr.", "limits": "There is no silicon channel, gate metal or fixed charge, and the layer was put at the interface by hand. The potentials have no explicit long-range electrostatics. PET-MAD's energies favour large dipoles more than r²SCAN's do, so it probably exaggerates differences between layers. The slab's free faces can set its gap. The melt's height is fixed by an assumed volume for each oxide, which the added thickness mostly repeats.", "note": "This is one small glass. Its step scatters from glass to glass by 0.6 to 1.2 V, depending on the layer, so only the mean of many is a prediction. A state's shares are as the DFT code divides it among the atoms, and another division would give other shares.", "zero_of_the_shifts": "The blank only adds HfO₂ to HfO₂, which should shift nothing, yet its vacuum step lies 0.26 ± 0.05 V from that of the stack with no layer, for an unknown cause. So the zero of these shifts is unsure by about that much, and those from the blank were mostly more negative than the measured ones.", "threshold_shift_of_all_cells_V": {"mean": -0.462, "standard_error": 0.076, "cells": 128, "mean_from_the_stack_with_no_layer": -0.198}, "r2SCAN": {"vacuum_step_hafnia_less_silica_eV": -0.429, "slab_gap_eV": 4.396, "highest_filled_state_shares": {"O": 0.95, "Si": 0.0, "Hf": 0.05, "Zr": 0.0, "Na": 0.0}, "lowest_empty_state_shares": {"O": 0.37, "Si": 0.01, "Hf": 0.25, "Zr": 0.37, "Na": 0.0}, "threshold_shift_V": -1.498, "largest_force_left_eV_per_angstrom": 0.094, "dopants": {"Na": {"effective_coordination_number": 4.74, "oxygen_bond_angstrom": 2.399, "share_of_its_oxygens_on_Si": 0.67, "share_of_its_oxygens_on_Hf": 0.42}, "Zr": {"effective_coordination_number": 5.49, "oxygen_bond_angstrom": 2.093, "share_of_its_oxygens_on_Si": 0.33, "share_of_its_oxygens_on_Hf": 0.63}}, "Si_O_Si_bridges": 43, "oxygens_on_one_Si": 10, "O_O_bonds": 0}, "structure_from_the_learned_potentials": {"cell_angstrom": [10.5, 10.5, 29.0], "elements": "O O O O Si O O Si Si Si O O Si O O O O Si Si O O O O O Si Si O Si O O O O O Si Si Si O Si Si Si Si O O O O O O Si O O O O O O O O O O Si Si Si O O Si O O Si O O O Si O O O O O Hf O O Hf O O O O Hf O O O O O O O Hf O Hf O Hf O O Hf O O Hf Hf Hf Hf O Hf Hf O O Hf O O Hf O O O O O O Hf Hf O Hf O O O O O Hf Hf Hf O O Hf O Hf O O Hf O O O Zr Na O O O Na O O O Zr O O O O Zr O O Zr O Zr Zr", "tags": "101101000001100010010001011001010111111110001101100101011110111010010001211112222122122111112211122211121112211212122121211121121212222212211222111111111111111111111", "positions_angstrom": [[2.889, 7.084, 9.846], [8.428, 9.501, 7.432], [1.26, 2.549, 9.618], [1.058, 6.116, 13.656], [6.46, 1.243, 5.955], [7.527, 7.253, 12.035], [7.334, 5.438, 5.672], [0.918, 10.482, 6.469], [5.293, 10.36, 8.2], [8.407, 6.592, 6.131], [3.147, 2.494, 6.038], [8.432, 4.695, 12.164], [6.501, 8.262, 11.288], [2.041, 4.934, 6.008], [6.105, 4.55, 7.922], [6.341, 0.931, 7.548], [5.258, 0.13, 9.787], [0.314, 2.493, 8.282], [7.405, 8.448, 8.127], [1.462, 10.492, 10.043], [0.814, 1.424, 7.192], [8.409, 8.034, 5.3], [5.873, 8.886, 7.739], [4.817, 5.26, 10.08], [0.693, 5.272, 6.876], [5.624, 0.334, 13.129], [5.571, 1.564, 12.041], [3.574, 0.929, 6.083], [9.287, 2.164, 8.675], [5.253, 2.738, 9.686], [3.861, 0.274, 7.559], [4.029, 0.093, 13.448], [2.281, 0.068, 5.571], [0.453, 9.529, 9.228], [5.319, 5.902, 14.654], [1.466, 5.337, 12.278], [5.758, 4.713, 15.777], [1.329, 6.749, 9.613], [8.997, 1.138, 9.944], [7.549, 5.849, 12.838], [2.709, 1.072, 13.547], [7.872, 6.982, 7.623], [10.147, 10.115, 5.521], [5.003, 0.852, 5.285], [6.309, 9.573, 12.277], [0.399, 8.045, 9.799], [0.218, 3.897, 7.541], [5.88, 1.484, 10.477], [2.124, 1.415, 12.056], [9.927, 5.966, 6.105], [1.153, 6.205, 8.104], [5.023, 7.553, 11.236], [7.592, 0.254, 5.295], [1.618, 0.335, 14.53], [3.555, 4.084, 8.049], [7.49, 1.37, 10.343], [3.061, 5.606, 11.97], [6.006, 5.459, 13.228], [1.148, 1.392, 10.815], [6.264, 4.364, 6.29], [3.968, 6.387, 10.854], [9.482, 10.164, 9.518], [0.801, 5.759, 10.793], [4.898, 4.13, 8.962], [10.034, 1.538, 11.153], [6.743, 2.852, 5.84], [3.355, 4.049, 6.423], [0.699, 3.926, 12.533], [0.94, 9.397, 7.673], [4.732, 4.597, 5.735], [8.635, 9.6, 5.822], [7.217, 8.476, 9.794], [4.607, 9.559, 21.899], [8.636, 2.558, 14.061], [6.074, 2.341, 17.382], [3.316, 0.788, 19.91], [10.154, 4.204, 17.51], [7.376, 0.813, 23.659], [2.078, 9.557, 21.693], [0.836, 2.56, 23.281], [7.376, 7.815, 23.671], [0.64, 4.109, 15.611], [7.376, 4.308, 23.665], [4.932, 4.313, 23.708], [7.508, 2.143, 15.654], [4.932, 7.807, 23.71], [4.611, 2.562, 21.894], [8.755, 5.829, 18.144], [8.527, 0.82, 20.021], [8.343, 4.332, 20.198], [3.127, 4.324, 20.122], [3.009, 2.498, 14.234], [6.081, 2.56, 23.288], [9.854, 9.559, 21.902], [4.838, 4.43, 17.615], [3.597, 6.086, 18.173], [7.272, 2.644, 19.546], [4.934, 0.812, 23.71], [7.327, 6.068, 21.71], [6.079, 9.559, 23.291], [8.879, 2.709, 18.313], [3.299, 7.834, 20.059], [9.725, 0.812, 18.264], [0.831, 6.06, 23.284], [1.994, 2.613, 19.551], [1.876, 9.559, 19.575], [5.977, 4.245, 19.32], [3.493, 7.81, 22.179], [6.075, 6.061, 23.291], [0.79, 6.097, 17.487], [8.662, 9.515, 18.29], [8.74, 7.811, 22.192], [3.52, 2.738, 18.117], [7.326, 9.561, 21.706], [7.264, 5.984, 19.627], [4.61, 6.062, 21.891], [10.188, 4.314, 23.712], [8.693, 0.882, 16.429], [2.129, 7.813, 23.657], [3.396, 0.842, 16.456], [9.856, 6.063, 21.898], [1.993, 5.972, 19.465], [7.149, 9.611, 19.602], [0.779, 0.816, 19.693], [3.496, 4.311, 22.176], [3.261, 9.396, 18.048], [6.054, 0.916, 19.685], [2.082, 2.562, 21.693], [8.551, 7.681, 19.972], [2.129, 4.307, 23.65], [4.674, 7.826, 18.505], [3.498, 0.81, 22.176], [8.744, 4.312, 22.191], [10.189, 0.811, 23.711], [9.858, 2.564, 21.898], [0.834, 9.557, 23.283], [3.759, 6.13, 14.568], [8.746, 0.811, 22.188], [2.129, 0.808, 23.647], [6.142, 6.331, 17.838], [9.75, 7.732, 18.203], [2.08, 6.066, 21.697], [10.187, 7.808, 23.715], [7.331, 2.566, 21.704], [4.613, 0.823, 18.201], [9.711, 4.104, 10.566], [8.534, 4.144, 16.122], [8.884, 7.679, 16.373], [6.025, 7.83, 19.933], [7.364, 9.366, 15.87], [0.755, 4.267, 19.314], [2.218, 7.939, 15.803], [6.424, 0.747, 14.489], [1.988, 5.994, 15.497], [0.826, 7.782, 19.555], [8.424, 5.921, 14.244], [6.175, 7.168, 15.234], [0.622, 9.68, 17.663], [2.053, 9.775, 16.221], [5.811, 9.535, 17.946], [0.847, 2.299, 17.562], [2.37, 2.651, 16.115], [3.118, 4.435, 16.363], [9.64, 4.172, 13.934], [7.683, 6.126, 16.225]]}, "structure_after_r2SCAN": {"cell_angstrom": [10.5, 10.5, 29.0], "elements": "O O O O Si O O Si Si Si O O Si O O O O Si Si O O O O O Si Si O Si O O O O O Si Si Si O Si Si Si Si O O O O O O Si O O O O O O O O O O Si Si Si O O Si O O Si O O O Si O O O O O Hf O O Hf O O O O Hf O O O O O O O Hf O Hf O Hf O O Hf O O Hf Hf Hf Hf O Hf Hf O O Hf O O Hf O O O O O O Hf Hf O Hf O O O O O Hf Hf Hf O O Hf O Hf O O Hf O O O Zr Na O O O Na O O O Zr O O O O Zr O O Zr O Zr Zr", "tags": "101101000001100010010001011001010111111110001101100101011110111010010001211112222122122111112211122211121112211212122121211121121212222212211222111111111111111111111", "positions_angstrom": [[2.979, 7.12, 9.775], [8.428, 9.501, 7.432], [1.281, 2.582, 9.594], [1.182, 6.051, 13.564], [6.46, 1.243, 5.955], [7.658, 7.229, 11.921], [7.334, 5.438, 5.672], [0.918, 10.482, 6.469], [5.293, 10.36, 8.2], [8.407, 6.592, 6.131], [3.147, 2.494, 6.038], [8.622, 4.655, 11.979], [6.599, 8.256, 11.261], [2.041, 4.934, 6.008], [6.105, 4.55, 7.922], [6.341, 0.931, 7.548], [5.263, 0.136, 9.784], [0.314, 2.493, 8.282], [7.405, 8.448, 8.127], [1.496, 10.524, 9.981], [0.814, 1.424, 7.192], [8.409, 8.034, 5.3], [5.873, 8.886, 7.739], [4.903, 5.303, 10.026], [0.693, 5.272, 6.876], [5.742, 0.309, 13.074], [5.638, 1.565, 12.026], [3.574, 0.929, 6.083], [9.287, 2.164, 8.675], [5.249, 2.74, 9.688], [3.861, 0.274, 7.559], [4.149, 0.004, 13.351], [2.281, 0.068, 5.571], [0.475, 9.539, 9.227], [5.53, 5.81, 14.464], [1.602, 5.299, 12.188], [5.985, 4.626, 15.573], [1.41, 6.78, 9.585], [9.026, 1.135, 9.95], [7.732, 5.793, 12.657], [2.891, 1.068, 13.406], [7.872, 6.982, 7.623], [10.147, 10.115, 5.521], [5.003, 0.852, 5.285], [6.455, 9.568, 12.236], [0.479, 8.066, 9.822], [0.218, 3.897, 7.541], [5.906, 1.487, 10.457], [2.269, 1.391, 11.937], [9.927, 5.966, 6.105], [1.153, 6.205, 8.104], [5.107, 7.582, 11.216], [7.592, 0.254, 5.295], [1.772, 0.434, 14.427], [3.555, 4.084, 8.049], [7.51, 1.347, 10.313], [3.176, 5.609, 11.883], [6.199, 5.365, 13.034], [1.202, 1.411, 10.776], [6.264, 4.364, 6.29], [4.058, 6.428, 10.795], [9.504, 10.159, 9.522], [0.914, 5.765, 10.743], [4.898, 4.13, 8.962], [10.093, 1.532, 11.135], [6.743, 2.852, 5.84], [3.355, 4.049, 6.423], [0.891, 3.857, 12.395], [0.94, 9.397, 7.673], [4.732, 4.597, 5.735], [8.635, 9.6, 5.822], [7.268, 8.507, 9.768], [4.892, 9.486, 21.647], [8.795, 2.507, 13.851], [6.326, 2.324, 17.185], [3.589, 0.703, 19.67], [10.402, 4.136, 17.307], [7.66, 0.74, 23.407], [2.362, 9.484, 21.441], [1.12, 2.486, 23.03], [7.66, 7.742, 23.419], [0.866, 4.013, 15.424], [7.66, 4.235, 23.413], [5.217, 4.24, 23.456], [7.731, 2.109, 15.494], [5.217, 7.734, 23.458], [4.896, 2.488, 21.642], [9.029, 5.761, 17.907], [8.797, 0.766, 19.772], [8.629, 4.26, 19.94], [3.413, 4.256, 19.854], [3.295, 2.489, 14.039], [6.365, 2.487, 23.036], [10.139, 9.486, 21.65], [5.079, 4.344, 17.415], [3.856, 6.048, 17.908], [7.528, 2.584, 19.314], [5.218, 0.739, 23.458], [7.611, 5.995, 21.458], [6.364, 9.486, 23.039], [9.126, 2.645, 18.058], [3.582, 7.765, 19.808], [9.994, 0.753, 18.033], [1.115, 5.987, 23.032], [2.256, 2.535, 19.319], [2.153, 9.488, 19.34], [6.239, 4.19, 19.115], [3.777, 7.737, 21.927], [6.36, 5.988, 23.039], [1.059, 6.033, 17.267], [8.949, 9.454, 18.06], [9.024, 7.738, 21.94], [3.779, 2.636, 17.895], [7.61, 9.488, 21.454], [7.538, 5.906, 19.389], [4.894, 5.989, 21.639], [10.472, 4.24, 23.46], [8.926, 0.827, 16.205], [2.414, 7.74, 23.405], [3.676, 0.772, 16.223], [10.14, 5.99, 21.646], [2.276, 5.906, 19.226], [7.421, 9.547, 19.354], [1.047, 0.734, 19.473], [3.78, 4.238, 21.924], [3.532, 9.323, 17.799], [6.324, 0.847, 19.436], [2.367, 2.489, 21.441], [8.83, 7.613, 19.723], [2.414, 4.234, 23.398], [4.961, 7.762, 18.264], [3.782, 0.737, 21.924], [9.028, 4.239, 21.939], [10.473, 0.738, 23.459], [10.143, 2.49, 21.646], [1.119, 9.484, 23.031], [3.971, 6.037, 14.386], [9.03, 0.738, 21.936], [2.413, 0.735, 23.395], [6.409, 6.254, 17.616], [10.022, 7.673, 17.978], [2.364, 5.993, 21.445], [10.471, 7.735, 23.463], [7.616, 2.493, 21.452], [4.874, 0.745, 17.968], [9.918, 4.106, 10.43], [8.773, 4.1, 15.893], [9.128, 7.62, 16.152], [6.304, 7.766, 19.692], [7.675, 9.33, 15.598], [1.033, 4.198, 19.077], [2.478, 7.885, 15.565], [6.56, 0.724, 14.41], [2.22, 5.927, 15.347], [1.103, 7.713, 19.315], [8.616, 5.874, 14.049], [6.379, 7.09, 15.03], [0.896, 9.612, 17.435], [2.314, 9.712, 16.003], [6.092, 9.464, 17.703], [1.099, 2.214, 17.363], [2.606, 2.568, 15.91], [3.342, 4.348, 16.191], [9.811, 4.109, 13.785], [7.918, 6.084, 16.019]]}, "run_times": ["melt and quench of 2 cells with the learned potential PET-MAD, 64 runs (165 atoms): 2,110 to 6,546 s each on 4 vCPUs (AMD EPYC, Intel Xeon).", "r²SCAN relaxation, 128 runs (165 atoms): 109 to 1,124 s each on 16 vCPUs (AMD EPYC, Intel Xeon).", "HSE06 single point, 4 runs (165 atoms): 453 to 757 s each on 16 vCPUs (AMD EPYC)."]}